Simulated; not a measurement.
{"step": "Al(N(CH3)2)(Me-amd)* → Al(Me-amd)* + N(CH3)2*", "abbreviations": {"Me-amd": "N,N'-dimethylacetamidinate, C4H9N2"}, "face": "θ-CuAl₂(001)", "about": "Part of a network of reactions for the thermal atomic layer deposition of CuAl2 on itself. The slab was cut from the crystal at rev-vdW-DF2's lattice (a = 6.044, c = 4.870 Å), and is 7.1 Å thick, with its lowest 55% of atoms held and Al outermost. In rev-vdW-DF2 it had the lowest surface energy of 29 endings of 9 low-index faces that aren't polar, each in its smallest cell, at chemical potentials midway between those of the film's equilibria with its two neighbouring solids. In rev-vdW-DF2's tests of this slab with Cl, CO and an adatom, a finer k-mesh than the energies' moved an energy of adsorption by up to 0.07 eV (5.8%), a wider cell (where the site was the same) by 0.02 eV (1.8%), and more held layers by 0.10 eV (8.0%), where the percentages are of those energies' mean size. The film is taken to be this form of the crystal, though it may grow in another, or be amorphous.", "method": "Plane-wave PAW DFT in our DFT code. rev-vdW-DF2 made the structures and vibrations, from starts that learned potentials proposed, and r²SCAN+rVV10, optB88-vdW and RPBE are single points on those structures. optB88-vdW is close kin to rev-vdW-DF2, so their agreement shows little, and RPBE has no dispersion, so it binds large fragments too weakly. A star marks what is adsorbed. Each fragment is alone in its cell on a clean face, where a film that grows is crowded and rough. Energies are electronic, with no zero-point energy unless they say so. The slab is Al80Cu30, with its lowest 60 atoms held, in a cell of 1.83 nm² by 25 Å, with a dipole correction. Its k-mesh is 2×2 shifted for structures and 3×3 for energies, which are extrapolated from a Gaussian smearing of 0.2 eV. Each energy had a search for lower electronic states. rev-vdW-DF2's also tested for a magnet, and the other methods have spin only where it found one. Wavenumbers are with the slab held still, so by the reduced mass the stretch of a bond to one of its atoms is too low, by up to about half where that atom is much the lighter. Reactants and products are each at their lowest found, and apart, from runs that aren't among those timed here. Atoms count as bonded within 1.22 times the sum of their covalent radii plus 0.1 Å, and hollows of different stacking aren't told apart.", "search": "The learned potential PET-MAD began 18 scans and 40 guesses with the bonds half made, and refined the lowest, which it also tried at 24 other places. Another learned potential climbed from 32 copies of the lowest tops. DFT tried 3 of the lowest paths, and a lower one may exist. Moves between sites and conformers are taken to be faster than the step. One calculator jumped between all these structures, which is the likely cause of any warning on its trajectory's energy.", "known_errors": ["Against 15 barriers of small molecules on Ru, Rh, Ir and NiAl, derived from measurements (three are those of functionals that match molecular beams, one of them RPBE), the mean absolute error was 0.41 eV (46% of the mean size) in rev-vdW-DF2, 0.50 (55%) in r²SCAN+rVV10, 0.35 (39%) in optB88-vdW and 0.16 (18%) in RPBE. On average rev-vdW-DF2 put the 7 from the gas 0.56 eV (77%) too low, the 5 splittings on the surface 0.29 eV (31%) too low and the 3 recombinations 0.28 eV (22%) too high. In rev-vdW-DF2, 29 differences between them of over 0.2 eV (0.87 on average) were 58% off, and 86% had the right sign. So rev-vdW-DF2 missed our pass mark (0.2 eV and 25%, with differences under 50% off and 85% right in sign). RPBE met it. Trends between faces are barely tested. No measured case had a halogen, a precursor or a large ligand, or was on Mo or a silicide.", "In all 26 whole reactions that were checked against tabulated enthalpies (of metal halides, carbonyls and RuO₄), all four methods put the way from the gaseous precursor to the film too far uphill, by a mean 1.6 to 1.9 eV a molecule (47% to 57% of the mean size). Their spread doesn't show this error, and how it's shared among the steps is unknown.", "A random 162 steps were searched again on PET-MAD alone, about three times as hard and from another seed. In rev-vdW-DF2 its top was over 0.1 eV lower (about 14% of a typical barrier) in 24, and that much higher in 11. Only 10 of the lower ones were converged saddles that lead to the products, and those were at most 0.5 eV lower.", "As a test of the program alone, VASP made r²SCAN+rVV10 single points on the same structures for 1099 steps of smaller fragments without spin. Its barriers differed from our DFT code's by a mean 0.004 eV (0.6% of their mean size), and by at most 0.03."], "outcome": "The top is a saddle that was converged on DFT's forces, with a negative curvature along its mode. DFT relaxations from its two sides gave the structures before and after it. Those could stop at 0.05 eV/Å, so either may be a shelf and no true minimum.", "top_above_the_reactants_eV": {"rev-vdW-DF2": 0.7, "r²SCAN+rVV10": 0.92, "optB88-vdW": 0.7, "RPBE": 0.61, "range": "0.31 eV, 42% of their mean size (0.22 eV without RPBE)"}, "reaction_energy_eV": {"rev-vdW-DF2": 0.12, "r²SCAN+rVV10": 0.16, "optB88-vdW": 0.12, "RPBE": 0.1, "range": "0.06 eV, 48% of their mean size (0.04 eV without RPBE)", "signs": "agree"}, "rates": {"about": "By transition-state theory, at kT/h over the highest in free energy of the top and the two sides, with no tunnelling, diffusion or count of equivalent paths. Where two fragments meet, a constant is per site, and is to be multiplied by both coverages. The adsorbate's atoms vibrate harmonically on a rigid slab, with imaginary modes and those under 50 cm⁻¹ raised to that, which understates the entropy of what is loosely bound.", "°C": [200, 300, 400], "forward": {"rev-vdW-DF2_zero_point_change_to_the_top_eV": -0.04, "rev-vdW-DF2_prefactor_over_the_top_at_300_°C_per_s": "1.3e+13", "log10_rate_constant_per_s": {"rev-vdW-DF2": [6.0, 7.3, 8.2], "r²SCAN+rVV10": [3.7, 5.4, 6.6], "optB88-vdW": [6.0, 7.3, 8.2], "RPBE": [7.0, 8.1, 8.9], "range": [3.3, 2.7, 2.3], "range_without_RPBE": [2.3, 1.9, 1.6]}}, "backward": {"rev-vdW-DF2_zero_point_change_to_the_top_eV": 0.0, "rev-vdW-DF2_prefactor_over_the_top_at_300_°C_per_s": "4.5e+12", "log10_rate_constant_per_s": {"rev-vdW-DF2": [6.5, 7.6, 8.3], "r²SCAN+rVV10": [4.7, 6.1, 7.1], "optB88-vdW": [6.5, 7.6, 8.3], "RPBE": [7.3, 8.3, 8.9], "range": [2.6, 2.2, 1.8], "range_without_RPBE": [1.8, 1.5, 1.2]}}}, "in_rev-vdW-DF2": {"apart": {"Al(N(CH3)2)(Me-amd)*": "Al to 3 Al and 1 Cu; N to 1 Al; C to 1 Al; N to 2 Al", "Al(Me-amd)*": "Al to 4 Al and 1 Cu; N to 1 Al; C to 1 Al; N to 2 Al", "N(CH3)2*": "N to 2 Al"}, "along_the_path": {"before": {"eV_against_the_top_on_the_structures_mesh": -0.76, "parting_Al1–N6_Å": 1.93, "bonded": "Al to 4 Al and 1 Cu; N to 1 Al (×3); C to 1 Al"}, "top": {"eV_against_the_top_on_the_structures_mesh": 0.0, "parting_Al1–N6_Å": 3.48, "bonded": "Al to 4 Al and 1 Cu; N to 1 Al (×3); C to 1 Al"}, "after": {"eV_against_the_top_on_the_structures_mesh": -0.56, "parting_Al1–N6_Å": 4.25, "bonded": "Al to 4 Al and 1 Cu; N to 2 Al; N to 1 Al (×2); C to 1 Al"}}, "at_the_top": {"bonds_to_the_slab_Å": {"Al1–Cu(s)": [2.64], "Al1–Al(s)": [2.66, 2.79, 2.88, 3.03], "N6–Al(s)": [1.88], "N15–Al(s)": [1.98], "C16–Al(s)": [2.17], "N21–Al(s)": [1.92]}, "own_bonds_Å": {"C2–N6": 1.45, "N6–C7": 1.45, "Al1–N15": 2.03, "C11–N15": 1.48, "N15–C16": 1.51, "C16–C17": 1.52, "Al1–N21": 2.0, "C16–N21": 1.52, "N21–C22": 1.47}, "bader_charge_e": -2.09, "bader_charges_e": {"Al1": 1.07, "C2": 0.34, "N6": -1.36, "C7": 0.34, "C11": 0.31, "N15": -1.48, "C16": -0.03, "C17": 0.02, "N21": -1.52, "C22": 0.32}, "work_function_eV": {"clean": 4.06, "with_it": 3.6}, "d_band_centre_of_the_bonded_atoms_when_clean_eV": -3.83, "largest_move_of_a_slab_atom_Å": 0.61, "wavenumbers_cm-1": "52i 86 92 101 105 116 140 143 182 195 206 218 225 245 250 266 278 285 299 334 336 354 379 401 489 505 535 655 715 757 932 1000 1020 1034 1059 1064 1074 1085 1098 1101 1107 1135 1137 1173 1214 1352 1378 1391 1397 1400 1403 1416 1418 1423 1431 1436 1441 1448 1452 1455 2834 2837 2874 2887 2899 2902 2914 2941 2964 2966 2968 2986 2993 2999 3007", "structure_Å": "Al1 0.00 0.00 1.73; C2 -3.29 -0.83 3.22; H3 -2.54 -0.61 4.01; H4 -2.98 -1.76 2.72; H5 -4.26 -1.03 3.73; N6 -3.42 0.25 2.27; C7 -3.88 1.46 2.93; H8 -3.16 1.80 3.71; H9 -4.84 1.29 3.45; H10 -4.02 2.28 2.22; C11 -0.08 2.86 2.98; H12 0.18 2.51 3.99; H13 -1.18 2.90 2.90; H14 0.29 3.90 2.86; N15 0.43 1.97 1.92; C16 1.92 1.75 1.85; C17 2.70 2.33 3.02; H18 2.61 3.42 3.03; H19 3.77 2.10 2.91; H20 2.37 1.94 4.00; N21 1.99 0.24 1.76; C22 2.82 -0.50 2.73; H23 3.89 -0.27 2.62; H24 2.69 -1.58 2.53; H25 2.52 -0.31 3.77; Cu(s) -0.30 0.05 -0.89; Al(s) 2.09 -0.14 -0.12; Al(s) -0.43 -2.22 0.32; Al(s) -0.34 2.38 0.15; Al(s) -2.77 0.15 0.51; Al(s) 2.73 2.66 0.06"}}, "notes": ["Whatever has over nine atoms other than H is in a wider cell than the rest. Each energy is taken against its own cell's clean slab."], "run_times": ["a search for a fragment's poses with the learned potential PET-MAD (135 atoms): 1,021 s on 16 vCPUs (AMD EPYC).", "a search for a step's saddles with the learned potential PET-MAD (135 atoms): 1,251 s on 16 vCPUs (AMD EPYC).", "rev-vdW-DF2 search for a saddle and its ends in our DFT code, with the learned potential PET-MAD choosing the steps, 2 runs (135 atoms): 1,237 to 1,859 s each on 16 vCPUs (AMD EPYC, Intel Xeon).", "rev-vdW-DF2 relaxation of a slab in our DFT code (110 atoms): 31 s on 16 vCPUs (AMD EPYC).", "rev-vdW-DF2 single point on a slab in our DFT code, with a search for lower electronic states, 3 runs (110 to 135 atoms): 31 to 547 s each on 16 vCPUs (AMD EPYC, Intel Xeon).", "r²SCAN+rVV10 single point on a slab in our DFT code, with a search for lower electronic states, 2 runs (110 to 135 atoms): 165 to 173 s each on 16 vCPUs (AMD EPYC).", "optB88-vdW single point on a slab in our DFT code, with a search for lower electronic states, 2 runs (110 to 135 atoms): 66 to 103 s each on 16 vCPUs (AMD EPYC).", "RPBE single point on a slab in our DFT code, with a search for lower electronic states, 2 runs (110 to 135 atoms): 41 to 199 s each on 16 vCPUs (AMD EPYC).", "searches for saddles and their ends with a learned potential, and not DFT (135 atoms): 35 s on one shared H100.", "rev-vdW-DF2 force constants of an adsorbate by finite differences in our DFT code, 5 runs (135 atoms): 528 to 1,802 s each on 16 vCPUs (AMD EPYC, Intel Xeon)."]}